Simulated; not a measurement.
{"material": "amorphous SiO₂/largely crystalline HfO₂ with an oxide layer of Lu", "family": "dipole layers between amorphous silica and largely crystalline hafnia", "design": {"dopant": "Lu", "codopant": null, "share": 50}, "added_cations_1e14_per_cm2": {"Lu": 7.26}, "method": "Learned potentials made this structure. NEP89 quenched the two films, and PET-MAD relaxed them, and then, with every mass set to 25 u, melted the middle of the stack at 5000 K, held it at 3200 K for 4.5 ps, cooled it to 1400 K in 9 ps and then to 100 K, and relaxed it. r²SCAN at 500 eV (PAW, Γ point, dipole correction) then relaxed it for up to 12 steps, towards 0.12 eV/Å. Atoms tagged 0 stayed where the potentials put them, and those tagged 2 moved as one body. The undoped stacks' and crystalline oxides' values were calculated beforehand in the DFT code, with the same PAW files. A threshold shift is the vacuum step of a blank, which is the same stack with a layer of HfO₂, less this stack's.", "check_against_measurements": "This method missed its check: for six elements, differences between mean shifts were 0.32 V off, where 0.25 was allowed and predicting no change gives 0.44. That supports a large change's direction, and not its size. The other quantities are unchecked. No measured shift was compared for Lu.", "limits": "There is no silicon channel, gate metal or fixed charge, and the layer was put at the interface by hand. The potentials have no explicit long-range electrostatics. PET-MAD's energies favour large dipoles more than r²SCAN's do, so it probably exaggerates differences between layers. The slab's free faces can set its gap. The melt's height is fixed by an assumed volume for each oxide, which the added thickness mostly repeats.", "note": "This is one small glass. Its step scatters from glass to glass by 0.6 to 1.2 V, depending on the layer, so only the mean of many is a prediction. A state's shares are as the DFT code divides it among the atoms, and another division would give other shares.", "zero_of_the_shifts": "The blank only adds HfO₂ to HfO₂, which should shift nothing, yet its vacuum step lies 0.26 ± 0.05 V from that of the stack with no layer, for an unknown cause. So the zero of these shifts is unsure by about that much, and those from the blank were mostly more negative than the measured ones. This layer's mean shift is negative from the blank and positive from the stack with no layer, so the calculation doesn't show which way it moves a threshold.", "threshold_shift_of_all_cells_V": {"mean": -0.252, "standard_error": 0.076, "cells": 128, "mean_from_the_stack_with_no_layer": 0.013}, "r2SCAN": {"vacuum_step_hafnia_less_silica_eV": -1.914, "slab_gap_eV": 4.34, "highest_filled_state_shares": {"Si": 0.0, "O": 0.89, "Hf": 0.03, "Lu": 0.07}, "lowest_empty_state_shares": {"Si": 0.0, "O": 0.4, "Hf": 0.6, "Lu": 0.0}, "threshold_shift_V": -0.391, "largest_force_left_eV_per_angstrom": 0.091, "dopants": {"Lu": {"effective_coordination_number": 5.39, "oxygen_bond_angstrom": 2.21, "share_of_its_oxygens_on_Si": 0.5, "share_of_its_oxygens_on_Hf": 0.59}}, "Si_O_Si_bridges": 40, "oxygens_on_one_Si": 16, "O_O_bonds": 0}, "structure_from_the_learned_potentials": {"cell_angstrom": [10.5, 10.5, 29.0], "elements": "Si O Si Si Si O O Si O O Si O O O O O Si O Si O O O O Si O Si Si O O O O Si O O O Si Si Si O O O Si Si Si Si O Si O O O O O O Si O O Si O O O O O O O O O Si O O Si O O Hf Hf O O O O Hf O Hf O O O O O O O Hf O O O O Hf Hf O O O Hf Hf O O Hf Hf O O O Hf O O O O O O O Hf Hf O Hf O O O O O O O O Hf O Hf O Hf Hf O O Hf O Hf O Hf O Hf Hf O O Lu O O Lu Lu O O Lu O Lu O O O Lu O Lu O Lu O", "tags": "00010100000110000111010101100011010000111011011010101100001101001110101121222121112211121121222212212221221122112221221111221112121121122122111111111111111111111111", "positions_angstrom": [[4.517, 4.554, 6.144], [3.075, 4.313, 6.838], [4.161, 9.939, 6.162], [8.473, 0.87, 12.485], [8.043, 7.101, 6.227], [4.239, 0.672, 10.199], [4.951, 3.144, 5.488], [3.866, 0.668, 8.642], [1.1, 3.578, 8.504], [8.564, 9.489, 8.593], [5.426, 1.963, 6.505], [10.336, 10.002, 10.428], [0.686, 6.799, 14.326], [9.339, 2.092, 8.233], [1.422, 2.11, 6.397], [8.844, 5.83, 5.631], [1.598, 0.598, 6.978], [3.519, 10.328, 16.285], [3.435, 0.663, 11.628], [7.975, 0.497, 10.962], [9.036, 8.365, 6.289], [5.01, 5.065, 12.152], [6.899, 2.22, 7.07], [6.67, 2.147, 14.382], [2.257, 0.732, 8.456], [5.487, 6.197, 11.089], [8.766, 9.797, 10.163], [7.51, 6.721, 7.725], [4.508, 1.939, 7.859], [8.569, 0.456, 6.336], [1.865, 0.861, 11.31], [8.389, 7.259, 11.847], [5.689, 4.797, 7.251], [6.997, 6.392, 11.727], [2.621, 10.382, 5.942], [6.006, 6.187, 8.024], [9.541, 4.578, 6.346], [8.461, 1.982, 6.851], [2.645, 7.144, 12.633], [5.729, 5.831, 9.556], [8.142, 8.521, 10.926], [9.264, 9.726, 7.126], [1.688, 6.028, 13.325], [5.306, 6.488, 16.679], [1.624, 3.633, 6.951], [8.805, 4.604, 12.902], [0.548, 0.096, 11.786], [5.227, 0.574, 5.69], [5.05, 8.006, 13.624], [0.638, 4.596, 6.087], [0.963, 4.976, 12.281], [5.017, 7.252, 7.303], [6.402, 6.455, 15.5], [3.941, 8.125, 12.472], [9.304, 4.631, 7.98], [4.519, 5.859, 5.153], [5.155, 7.275, 5.676], [0.322, 10.137, 7.17], [0.718, 9.432, 12.851], [3.613, 9.688, 12.272], [6.736, 7.377, 5.292], [2.582, 5.101, 14.345], [4.384, 8.617, 5.255], [4.37, 9.854, 7.801], [9.602, 6.396, 11.248], [9.823, 3.803, 10.453], [9.904, 4.845, 11.745], [8.979, 3.137, 5.829], [3.83, 7.081, 16.388], [10.008, 3.449, 8.865], [3.853, 1.881, 12.575], [8.335, 7.534, 13.472], [3.707, 2.825, 22.326], [1.986, 6.29, 19.748], [8.95, 1.414, 21.841], [3.709, 1.452, 23.801], [1.96, 3.942, 22.024], [5.537, 10.323, 18.0], [0.208, 2.828, 22.322], [7.136, 2.509, 20.163], [5.47, 1.12, 19.758], [7.577, 2.092, 13.058], [5.455, 1.414, 21.84], [3.705, 6.712, 23.772], [2.068, 2.309, 18.308], [0.218, 7.688, 20.14], [3.687, 0.003, 19.786], [1.962, 9.199, 22.012], [5.491, 6.473, 19.76], [7.128, 5.261, 19.753], [7.207, 4.273, 23.845], [0.186, 2.492, 20.122], [3.704, 4.27, 23.847], [0.21, 8.082, 22.293], [5.455, 5.42, 23.41], [8.956, 3.94, 22.03], [9.13, 10.25, 18.076], [3.713, 9.508, 23.831], [8.96, 0.158, 23.418], [0.176, 8.821, 18.381], [5.455, 3.94, 22.035], [0.209, 4.273, 23.839], [7.21, 8.079, 22.297], [3.653, 3.667, 18.351], [0.206, 6.712, 23.764], [5.453, 6.667, 21.818], [3.797, 2.583, 20.15], [8.982, 6.252, 19.68], [5.464, 9.197, 22.015], [1.96, 6.672, 21.814], [7.238, 10.467, 19.823], [0.36, 0.187, 15.49], [7.204, 1.454, 23.802], [0.212, 9.51, 23.831], [0.209, 1.454, 23.792], [8.989, 1.041, 19.799], [3.711, 8.08, 22.294], [7.204, 6.713, 23.773], [5.009, 1.078, 16.418], [3.808, 7.744, 20.112], [7.071, 7.818, 20.156], [9.077, 4.875, 18.06], [8.951, 6.669, 21.815], [7.214, 9.509, 23.836], [5.361, 2.403, 18.09], [3.755, 5.19, 19.713], [1.668, 10.3, 18.021], [1.959, 5.42, 23.403], [5.743, 7.567, 17.93], [7.205, 2.826, 22.328], [0.339, 8.132, 16.48], [7.329, 9.064, 18.275], [8.957, 5.42, 23.405], [0.197, 10.396, 20.056], [0.288, 5.173, 19.868], [5.462, 0.158, 23.419], [1.963, 1.416, 21.839], [0.151, 3.625, 18.355], [8.96, 9.197, 22.013], [1.963, 0.158, 23.417], [3.533, 2.456, 16.153], [1.909, 0.968, 19.828], [1.826, 1.154, 16.458], [5.853, 3.558, 14.282], [0.294, 2.558, 16.551], [6.991, 5.361, 13.681], [10.034, 1.266, 12.37], [8.877, 7.693, 18.308], [3.662, 9.012, 18.134], [7.234, 3.715, 18.289], [4.634, 7.55, 11.094], [8.897, 2.299, 18.221], [3.928, 3.73, 13.408], [5.765, 0.781, 14.554], [6.748, 8.945, 14.394], [5.276, 5.067, 17.569], [1.965, 7.597, 18.258], [7.341, 2.234, 15.874], [10.199, 8.767, 14.494], [1.907, 4.875, 17.823], [1.785, 6.504, 16.253], [8.352, 10.201, 13.624], [9.124, 1.096, 16.36], [7.458, 9.456, 16.28]]}, "structure_after_r2SCAN": {"cell_angstrom": [10.5, 10.5, 29.0], "elements": "Si O Si Si Si O O Si O O Si O O O O O Si O Si O O O O Si O Si Si O O O O Si O O O Si Si Si O O O Si Si Si Si O Si O O O O O O Si O O Si O O O O O O O O O Si O O Si O O Hf Hf O O O O Hf O Hf O O O O O O O Hf O O O O Hf Hf O O O Hf Hf O O Hf Hf O O O Hf O O O O O O O Hf Hf O Hf O O O O O O O O Hf O Hf O Hf Hf O O Hf O Hf O Hf O Hf Hf O O Lu O O Lu Lu O O Lu O Lu O O O Lu O Lu O Lu O", "tags": "00010100000110000111010101100011010000111011011010101100001101001110101121222121112211121121222212212221221122112221221111221112121121122122111111111111111111111111", "positions_angstrom": [[4.517, 4.554, 6.144], [3.075, 4.313, 6.838], [4.161, 9.939, 6.162], [8.728, 0.723, 12.559], [8.043, 7.101, 6.227], [4.352, 0.583, 10.165], [4.951, 3.144, 5.488], [3.866, 0.668, 8.642], [1.1, 3.578, 8.504], [8.564, 9.489, 8.593], [5.426, 1.963, 6.505], [10.425, 9.864, 10.339], [0.832, 6.473, 14.179], [9.339, 2.092, 8.233], [1.422, 2.11, 6.397], [8.844, 5.83, 5.631], [1.598, 0.598, 6.978], [3.674, 9.886, 16.148], [3.586, 0.46, 11.595], [8.108, 0.308, 11.098], [9.036, 8.365, 6.289], [5.203, 4.861, 12.154], [6.899, 2.22, 7.07], [6.858, 1.903, 14.39], [2.257, 0.732, 8.456], [5.661, 6.004, 11.092], [8.845, 9.669, 10.163], [7.51, 6.721, 7.725], [4.508, 1.939, 7.859], [8.569, 0.456, 6.336], [2.025, 0.599, 11.255], [8.545, 7.079, 11.77], [5.689, 4.797, 7.251], [7.208, 6.13, 11.651], [2.621, 10.382, 5.942], [6.006, 6.187, 8.024], [9.541, 4.578, 6.346], [8.461, 1.982, 6.851], [2.847, 6.937, 12.59], [5.786, 5.717, 9.536], [8.25, 8.332, 10.852], [9.264, 9.726, 7.126], [1.892, 5.781, 13.198], [5.42, 6.021, 16.571], [1.624, 3.633, 6.951], [9.086, 4.454, 12.938], [0.696, -0.151, 11.697], [5.227, 0.574, 5.69], [5.166, 7.844, 13.697], [0.638, 4.596, 6.087], [1.197, 4.771, 12.112], [5.017, 7.252, 7.303], [6.52, 6.005, 15.411], [4.123, 7.944, 12.49], [9.304, 4.631, 7.98], [4.519, 5.859, 5.153], [5.155, 7.275, 5.676], [0.322, 10.137, 7.17], [0.814, 9.108, 12.672], [3.796, 9.499, 12.248], [6.736, 7.377, 5.292], [2.728, 4.842, 14.255], [4.384, 8.617, 5.255], [4.37, 9.854, 7.801], [9.806, 6.258, 11.229], [9.842, 3.689, 10.456], [10.098, 4.706, 11.721], [8.979, 3.137, 5.829], [3.945, 6.627, 16.306], [10.008, 3.449, 8.865], [3.999, 1.652, 12.567], [8.476, 7.39, 13.385], [3.835, 2.224, 22.192], [2.102, 5.754, 19.607], [9.078, 0.813, 21.707], [3.837, 0.852, 23.667], [2.088, 3.342, 21.89], [5.657, 9.826, 17.884], [0.336, 2.227, 22.188], [7.273, 1.941, 20.021], [5.588, 0.579, 19.627], [7.868, 1.964, 13.144], [5.583, 0.813, 21.706], [3.833, 6.112, 23.638], [2.2, 1.815, 18.172], [0.334, 7.135, 20.012], [3.805, -0.537, 19.657], [2.09, 8.599, 21.878], [5.613, 5.933, 19.621], [7.245, 4.717, 19.587], [7.335, 3.672, 23.711], [0.324, 1.939, 19.992], [3.832, 3.67, 23.712], [0.338, 7.482, 22.158], [5.583, 4.82, 23.276], [9.084, 3.339, 21.896], [9.26, 9.739, 17.931], [3.841, 8.908, 23.696], [9.088, -0.443, 23.284], [0.296, 8.314, 18.268], [5.583, 3.34, 21.9], [0.337, 3.672, 23.705], [7.338, 7.478, 22.163], [3.776, 3.164, 18.222], [0.334, 6.112, 23.63], [5.581, 6.067, 21.684], [3.914, 2.026, 20.023], [9.089, 5.721, 19.53], [5.592, 8.596, 21.881], [2.087, 6.072, 21.68], [7.374, 9.912, 19.705], [0.544, -0.261, 15.362], [7.332, 0.854, 23.668], [0.339, 8.91, 23.696], [0.337, 0.853, 23.658], [9.123, 0.502, 19.66], [3.839, 7.479, 22.16], [7.332, 6.112, 23.639], [5.162, 0.619, 16.301], [3.934, 7.191, 19.975], [7.21, 7.254, 20.029], [9.211, 4.364, 17.91], [9.079, 6.068, 21.681], [7.342, 8.909, 23.702], [5.47, 1.896, 17.976], [3.874, 4.648, 19.598], [1.798, 9.805, 17.873], [2.087, 4.82, 23.269], [5.883, 7.074, 17.816], [7.332, 2.226, 22.193], [0.441, 7.683, 16.362], [7.453, 8.564, 18.155], [9.085, 4.82, 23.271], [0.329, 9.848, 19.923], [0.408, 4.631, 19.736], [5.59, -0.442, 23.285], [2.091, 0.816, 21.705], [0.276, 3.106, 18.227], [9.088, 8.597, 21.879], [2.091, -0.442, 23.282], [3.701, 2.023, 16.017], [2.039, 0.444, 19.68], [1.978, 0.702, 16.33], [6.045, 3.299, 14.276], [0.426, 2.087, 16.407], [7.194, 5.073, 13.605], [10.281, 1.063, 12.353], [8.994, 7.187, 18.177], [3.782, 8.505, 17.986], [7.374, 3.156, 18.125], [4.892, 7.402, 11.155], [9.057, 1.776, 18.092], [4.12, 3.473, 13.423], [5.971, 0.513, 14.415], [6.92, 8.804, 14.246], [5.366, 4.587, 17.431], [2.07, 7.099, 18.141], [7.453, 1.887, 15.91], [10.376, 8.401, 14.369], [2.034, 4.386, 17.693], [1.884, 6.049, 16.139], [8.628, 10.109, 13.762], [9.246, 0.595, 16.196], [7.528, 9.125, 16.171]]}, "run_times": ["melt and quench of 2 cells with the learned potential PET-MAD, 64 runs (164 atoms): 2,737 to 4,659 s each on 4 vCPUs (AMD EPYC, Intel Xeon).", "r²SCAN relaxation, 128 runs (164 atoms): 130 to 1,307 s each on 16 vCPUs (AMD EPYC, Intel Xeon).", "HSE06 single point, 4 runs (164 atoms): 473 to 563 s each on 16 vCPUs (AMD EPYC)."]}